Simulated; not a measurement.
{"formula": "Ti3Ir5", "space_group": "Cmmm", "property": "relaxed structure and formation energy", "method": {"name": "r²SCAN", "program": "dft", "known_error": "On alloys and other crystals with few anions or none in our tests, it missed measured formation enthalpies by 0.05 eV per atom and volumes by 1.5% on average. Its competing phases and elements may have used one too. Put on one zero, their energies agreed within 0.13 meV per atom in nine of ten, but about one magnetic run in fifty ended in another state."}, "notes": ["A learned potential took the relaxation's first steps, and DFT finished it. No distortion of lower symmetry was looked for, except any that an order of spins or orbitals brings, so the crystal may be unstable against one.", "The values with spin–orbit coupling rest on a further run, with no atom moved. All the others leave it out.", "The hull is built from a list of measured and predicted phases of these elements, in the same method. Most of those were relaxed by a learned potential and then loosely by DFT, which in a few left the potential's cell as it was.", "In our tests the cohesive energies of 22 transition metals missed by 0.4 eV per atom on average, and a compound carries its elements' errors in proportion.", "The states at the Fermi level are averaged over about 0.1 eV.", "A label such as Ti1 counts that element's sites, in the structure's order.", "The formation energy is relative to ω-Ti (lower in r²SCAN than its usual form) and fcc Ir."], "structure": {"cell": {"a": 7.204, "b": 8.071, "c": 4.022}, "sites": [["Ti", "2a", 0, 0, 0], ["Ti", "4j", 0, 0.2854, 0.5], ["Ir", "2b", 0.5, 0, 0], ["Ir", "4e", 0.25, 0.25, 0], ["Ir", "4h", 0.2209, 0, 0.5]], "relaxed_in": "r²SCAN", "before_relaxation": {"source": "a calculated one from the Alexandria database", "space_group": "Cmmm", "cell": {"a": 7.274, "b": 8.1, "c": 4.039}, "sites": [["Ti", "2a", 0, 0, 0], ["Ti", "4j", 0, 0.2843, 0.5], ["Ir", "2b", 0.5, 0, 0], ["Ir", "4e", 0.25, 0.25, 0], ["Ir", "4h", 0.222, 0, 0.5]]}}, "values": {"formation_energy_eV_per_atom": -0.89, "energy_above_hull_meV_per_atom": 0, "cohesive_energy_eV_per_atom": 7.1, "band_gap_eV": 0.0, "states_at_fermi_level_per_eV_per_atom": 0.46, "unenhanced_sommerfeld_coefficient_mJ_per_K2_per_mol_of_atoms": 1.09, "density_g_per_cm3": 15.69, "volume_Å3_per_atom": 14.62, "magnetic_order": "none", "formation_energy_with_spin_orbit_eV_per_atom": -0.881, "band_gap_with_spin_orbit_eV": 0.0, "states_at_fermi_level_with_spin_orbit_per_eV_per_atom": 0.47, "dimensions_of_bonding": 3, "is_polar": false, "nearest_neighbours_Å": {"Ti–Ir": 2.56}, "neighbours": {"Ti1": "8 Ir (4 at 2.56 and 4 at 2.70 Å) and 4 Ti at 3.06 Å [cuboctahedron]", "Ti2": "10 Ir (4 at 2.65, 4 at 2.71 and 2 at 2.80 Å) and 2 Ti at 3.06 Å", "Ir1": "4 Ti at 2.65 Å and 8 Ir (4 at 2.70 and 4 at 2.84 Å) [cuboctahedron]", "Ir2": "6 Ti (2 at 2.70 and 4 at 2.71 Å) and 6 Ir (2 at 2.70 and 4 at 2.86 Å) [cuboctahedron]", "Ir3": "6 Ti (2 at 2.56, 2 at 2.65 and 2 at 2.80 Å) and 6 Ir (2 at 2.84 and 4 at 2.86 Å)"}, "lowest_mixture_of_other_formulas": [{"formula": "TiIr2", "space_group": "Cmmm", "share_of_atoms": 0.562, "formation_energy_eV_per_atom": -0.853, "structure_is_by_analogy": true}, {"formula": "Ti3Ir4", "space_group": "P-1", "share_of_atoms": 0.438, "formation_energy_eV_per_atom": -0.93, "structure_is_by_analogy": true}], "energy_above_that_mixture_meV_per_atom": -3}, "notes_on_the_results": {"notes": ["Another structure of this formula, one built by analogy with a form of Ti₃Rh₅, in space group Pbam, lies 3 meV per atom above the crystal, which counts as a tie, and has nearly the same volume.", "The relaxed crystal is itself among the listed phases, one from Alexandria.", "No lower state came from starting with parallel or opposed spins."]}, "run_times": {"relaxation_and_ground_state": ["The learned potential PET-MAD, first guess at the structure, which DFT may not use (8 atoms): 18 s on 4 vCPUs (Intel Xeon).", "r²SCAN single point, 7 runs (8 atoms): from 6 s (288 k-points, light settings) to 15 s (288 k-points, spin-polarised, light settings) on 4 vCPUs (AMD EPYC), summing to 66 s.", "r²SCAN single point, 4 runs (16 atoms, spin-polarised, light settings): from 8 s (144 k-points) to 15 s (160 k-points) on 16 vCPUs (AMD EPYC), summing to 43 s.", "r²SCAN relaxation, 2 runs (8 atoms, 5 steps): 7 s (336 k-points) and 11 s (792 k-points) on 16 vCPUs (AMD EPYC).", "r²SCAN single point with band energies (8 atoms, 360 k-points, bands at 283 k-points): 9 s on 16 vCPUs (AMD EPYC).", "r²SCAN single point with density of states (8 atoms, 192 k-points, 1,536-point k-mesh for the density of states): 7 s on 16 vCPUs (AMD EPYC).", "r²SCAN+SOC single point with density of states (8 atoms, 192 k-points, 1,536-point k-mesh for the density of states): 17 s on 16 vCPUs (AMD EPYC).", "Together these used 31 vCPU-minutes."]}}